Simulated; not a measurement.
{"material": "HfNi₂Si₂ on BeTe(001)", "family": "metallic compounds on III–V and II–VI semiconductors", "design": {"semiconductor": "BeTe", "face": "(001)", "contact": "HfNi2Si2"}, "name": "HfNi₂Si₂ on BeTe(001)", "semiconductor": "BeTe", "semiconductor_face": "(001)", "contact": "HfNi2Si2", "contact_structure": "relaxed from COD 1539240", "contact_space_group": "I4/mmm", "spin": "none, so any magnetic order is left out", "terminating_element": null, "segregated_element": null, "method": "Periodic cells of alternating semiconductor and contact, each with two interfaces and its own orientation of the contact, which takes the strain. The learned potential PET-MAD chose each cell's endings and arrangement. Our DFT code then relaxed all but the semiconductor's middle in r²SCAN (PAW, 480 eV). A barrier joins r²SCAN's Fermi level to the bulk's HSE06 band edges through the electrostatic potential in that middle, with spin–orbit coupling in the valence edge. It and the interface energy are means of the cell's two interfaces. The interface energy is against the bulk semiconductor and the strained contact, whose strain energy is the learned potential's, at the chemical potentials given, which are in the middle of any range that is left free, and against the pure element for any added atoms. That with no reservoir has each cell at the potentials that favour it least, of those that the two crystals allow. A relaxation has settled once its forces are under 0.12 eV/Å and the next step promises under 0.03 eV, or once they are under 0.35 eV/Å and two steps have gained under 0.03 eV.", "check_against_measurements": {"summary": "This method failed its comparison with measurements on such contacts. Against 47 published barriers of cleanly laid contacts on III–V crystals, nearly all pure metals and two on an antimony-covered face, it was 0.30 eV off (root mean square), and 0.19 eV too low on average. The difference between two contacts on one crystal was 0.22 eV off, which is worse than the 0.17 eV of predicting none, though the difference between two semiconductors under one metal did beat that. These compounds, the ordered alloys and interface energies are unchecked. So these values are this method's, and aren't known to be a real contact's.", "properties": {}}, "notes": ["with one cell, the barrier is that of the arrangement found, and another search could give a different one", "every interface is clean and at 0 K; the search lets the outer 3 to 4 Å of each crystal mix, which for a reactive metal can take up most or all of the contact, as that may be only 11 Å thick", "the search is short and can miss the lowest arrangement, and the barriers have no image lowering or band bending", "the k-mesh is shifted to leave out the zone's centre, so states at a band's very edge aren't sampled; a negative barrier means that the Fermi level lies in the band, and its size is rough", "VASP supplied the band edges' small steps from the k-mesh to the true extrema, and the spin–orbit shift", "the comparison with measurements above has no II–VI crystal; in a separate one, electron barriers on ZnS, ZnTe and CdTe were nearly 0.4 eV too low"], "caution": "Some of these results are doubtful; see the notes after them.", "electron_barrier_eV": 2.28, "hole_barrier_eV": 0.12, "hse06_band_gap_eV": 2.41, "interface_energy_J_per_m2": 1.31, "interface_energy_with_no_reservoir_J_per_m2": 3.08, "values_are": "means over the cells", "cells_without_a_result": 0, "barrier_standard_error_eV": 0.14, "barrier_standard_error_is": "from the 0.14 eV by which such a contact's cells usually scatter", "chemical_potentials_against_the_elements_eV": {"Be": -0.47, "Te": -0.47, "Hf": -1.29, "Ni": -0.65, "Si": -0.65}, "cells": [{"contact_face": "(001)", "contact_strains_percent": [-3.8, -3.8], "area_angstrom2": 64.1, "formula": "Be32Hf20Ni31Si30Te36", "electron_barrier_eV": 2.28, "hole_barrier_eV": 0.12, "interface_energy_J_per_m2": 1.31, "k_mesh": [4, 4, 1], "largest_force_eV_per_angstrom": 0.128, "relaxation_settled": true, "thickest_mixed_layer_angstrom": 0.0, "contact_atoms": 81, "contact_atoms_over_3.6_angstrom_from_the_semiconductors": 66, "structure_from_the_learned_potential": {"lattice_angstrom": [[8.005, 0.0, 0.0], [0.0, 8.005, 0.0], [-0.143, -0.141, 42.097]], "species": ["Ni", "Ni", "Ni", "Ni", "Ni", "Ni", "Ni", "Ni", "Ni", "Ni", "Si", "Si", "Si", "Si", "Si", "Hf", "Hf", "Hf", "Hf", "Hf", "Ni", "Be", "Te", "Te", "Te", "Te", "Be", "Be", "Be", "Te", "Te", "Te", "Te", "Be", "Be", "Be", "Be", "Te", "Te", "Te", "Te", "Be", "Be", "Be", "Be", "Te", "Te", "Te", "Te", "Be", "Be", "Be", "Be", "Te", "Te", "Te", "Te", "Be", "Be", "Be", "Be", "Te", "Te", "Te", "Te", "Be", "Be", "Be", "Be", "Te", "Te", "Te", "Te", "Be", "Be", "Be", "Be", "Te", "Te", "Te", "Te", "Be", "Be", "Be", "Te", "Te", "Te", "Te", "Be", "Hf", "Hf", "Hf", "Hf", "Hf", "Si", "Si", "Si", "Si", "Si", "Ni", "Ni", "Ni", "Ni", "Ni", "Ni", "Ni", "Ni", "Ni", "Ni", "Si", "Si", "Si", "Si", "Si", "Hf", "Hf", "Hf", "Hf", "Hf", "Si", "Si", "Si", "Si", "Si", "Ni", "Ni", "Ni", "Ni", "Ni", "Ni", "Ni", "Ni", "Ni", "Ni", "Si", "Si", "Si", "Si", "Si", "Hf", "Hf", "Hf", "Hf", "Hf", "Si", "Si", "Si", "Si", "Si"], "cartesian_positions_angstrom": [[5.046, 0.409, -16.127], [5.851, 2.845, -16.119], [3.415, 3.647, -16.114], [2.612, 1.216, -16.106], [1.836, 6.821, -16.09], [7.446, 7.649, -16.081], [1.017, 4.428, -16.083], [6.622, 5.235, -16.076], [4.214, 6.022, -16.045], [0.223, 2.037, -16.037], [4.244, 2.022, -14.782], [5.827, 6.835, -14.699], [7.394, 3.654, -14.626], [1.056, 0.423, -14.624], [2.614, 5.211, -14.608], [0.223, 6.06, -13.894], [1.821, 2.783, -13.765], [3.482, 7.648, -13.735], [6.613, 1.269, -13.702], [4.916, 4.368, -13.681], [5.986, 6.929, -12.517], [7.525, 3.877, -12.461], [3.898, 1.991, -11.798], [0.119, 1.936, -11.342], [3.991, 5.929, -11.298], [7.924, 5.918, -11.11], [2.147, 1.996, -9.91], [2.035, 6.01, -9.762], [5.899, 6.031, -9.6], [5.992, 0.142, -8.54], [5.958, 3.899, -8.538], [2.023, 3.969, -8.478], [2.049, 0.027, -8.472], [7.907, 4.002, -7.111], [7.93, 8.012, -7.103], [4.1, 8.0, -7.06], [4.076, 4.003, -7.06], [4.002, 6.002, -5.643], [4.002, 1.998, -5.64], [0.006, 6.005, -5.676], [-0.001, 2.005, -5.664], [6.004, 2.001, -4.245], [6.004, 6.004, -4.245], [2.001, 2.001, -4.245], [2.001, 6.004, -4.245], [6.004, 4.002, -2.83], [6.004, 8.005, -2.83], [2.001, 4.002, -2.83], [2.001, 8.005, -2.83], [0.0, 0.0, -1.415], [0.0, 4.002, -1.415], [4.002, 0.0, -1.415], [4.002, 4.002, -1.415], [0.0, 2.001, 0.0], [0.0, 6.004, 0.0], [4.002, 2.001, 0.0], [4.002, 6.004, 0.0], [2.001, 6.004, 1.415], [2.001, 2.001, 1.415], [6.004, 6.004, 1.415], [6.004, 2.001, 1.415], [2.001, 8.005, 2.83], [2.001, 4.002, 2.83], [6.004, 8.005, 2.83], [6.004, 4.002, 2.83], [4.002, 4.002, 4.245], [4.002, 0.0, 4.245], [8.005, 4.002, 4.245], [8.005, 0.0, 4.245], [3.999, 6.005, 5.64], [4.001, 1.996, 5.67], [-0.005, 6.004, 5.634], [0.002, 2.0, 5.658], [1.995, 5.934, 7.062], [5.998, 5.924, 7.065], [6.006, 2.064, 7.103], [1.997, 2.094, 7.115], [1.936, 7.98, 8.466], [6.164, 4.014, 8.511], [5.968, 7.964, 8.489], [1.943, 4.047, 8.54], [4.076, 4.08, 9.634], [3.916, 7.94, 9.854], [7.96, 7.917, 9.864], [4.0, 2.058, 11.09], [4.05, 5.966, 11.299], [7.984, 1.955, 11.319], [0.031, 6.152, 11.796], [1.943, 2.566, 12.395], [2.439, 5.192, 13.673], [7.338, 3.522, 13.677], [5.693, 6.651, 13.703], [0.834, 0.282, 13.731], [4.091, 1.896, 13.852], [4.897, 4.294, 14.536], [3.263, 7.518, 14.568], [6.477, 1.072, 14.561], [1.701, 2.725, 14.57], [0.078, 5.876, 14.751], [0.081, 1.895, 15.977], [4.084, 5.899, 15.983], [3.302, 3.509, 16.009], [5.696, 2.689, 16.018], [4.877, 0.286, 16.036], [2.477, 1.108, 16.042], [7.271, 7.512, 16.058], [1.705, 6.709, 16.067], [6.454, 5.071, 16.065], [0.902, 4.266, 16.076], [5.669, 6.689, 17.383], [2.506, 5.097, 17.383], [7.292, 3.472, 17.384], [4.087, 1.903, 17.371], [0.874, 0.312, 17.38], [6.481, 1.086, 18.522], [3.279, 7.502, 18.521], [0.083, 5.893, 18.517], [4.891, 4.29, 18.524], [1.688, 2.696, 18.53], [5.685, 6.692, 19.675], [2.486, 5.094, 19.675], [7.289, 3.49, 19.676], [4.085, 1.891, 19.668], [0.88, 0.29, 19.674], [7.287, 7.493, 21.021], [4.085, 5.893, 21.02], [0.884, 4.292, 21.023], [5.685, 2.691, 21.017], [2.485, 1.09, 21.018], [4.885, 0.291, 21.02], [1.683, 6.694, 21.023], [6.488, 5.092, 21.024], [3.284, 3.49, 21.022], [0.084, 1.89, 21.023], [6.488, 1.092, 22.366], [3.286, 7.493, 22.368], [0.085, 5.894, 22.374], [4.883, 4.292, 22.367], [1.684, 2.688, 22.372], [7.283, 3.498, 23.509], [4.085, 1.889, 23.524], [0.887, 0.286, 23.52], [5.69, 6.697, 23.508], [2.48, 5.088, 23.522], [6.506, 1.098, 24.657], [3.29, 7.477, 24.659], [0.078, 5.892, 24.67], [4.882, 4.307, 24.658], [1.665, 2.684, 24.665]]}, "structure_relaxed_in_r2scan": {"lattice_angstrom": [[8.005, 0.0, 0.0], [0.0, 8.005, 0.0], [-0.118, -0.133, 42.114]], "species": ["Ni", "Ni", "Ni", "Ni", "Ni", "Ni", "Ni", "Ni", "Ni", "Ni", "Si", "Si", "Si", "Si", "Si", "Hf", "Hf", "Hf", "Hf", "Hf", "Ni", "Be", "Te", "Te", "Te", "Te", "Be", "Be", "Be", "Te", "Te", "Te", "Te", "Be", "Be", "Be", "Be", "Te", "Te", "Te", "Te", "Be", "Be", "Be", "Be", "Te", "Te", "Te", "Te", "Be", "Be", "Be", "Be", "Te", "Te", "Te", "Te", "Be", "Be", "Be", "Be", "Te", "Te", "Te", "Te", "Be", "Be", "Be", "Be", "Te", "Te", "Te", "Te", "Be", "Be", "Be", "Be", "Te", "Te", "Te", "Te", "Be", "Be", "Be", "Te", "Te", "Te", "Te", "Be", "Hf", "Hf", "Hf", "Hf", "Hf", "Si", "Si", "Si", "Si", "Si", "Ni", "Ni", "Ni", "Ni", "Ni", "Ni", "Ni", "Ni", "Ni", "Ni", "Si", "Si", "Si", "Si", "Si", "Hf", "Hf", "Hf", "Hf", "Hf", "Si", "Si", "Si", "Si", "Si", "Ni", "Ni", "Ni", "Ni", "Ni", "Ni", "Ni", "Ni", "Ni", "Ni", "Si", "Si", "Si", "Si", "Si", "Hf", "Hf", "Hf", "Hf", "Hf", "Si", "Si", "Si", "Si", "Si"], "cartesian_positions_angstrom": [[5.027, 0.384, -16.125], [5.841, 2.841, -16.125], [3.401, 3.634, -16.106], [2.588, 1.212, -16.083], [1.812, 6.81, -16.1], [7.425, 7.644, -16.084], [0.997, 4.409, -16.12], [6.596, 5.24, -16.065], [4.196, 6.012, -16.041], [0.203, 2.024, -16.02], [4.238, 2.011, -14.809], [5.805, 6.824, -14.699], [7.373, 3.648, -14.634], [1.04, 0.407, -14.616], [2.582, 5.201, -14.644], [0.203, 6.044, -13.905], [1.789, 2.804, -13.763], [3.464, 7.628, -13.73], [6.591, 1.236, -13.722], [4.904, 4.381, -13.685], [5.969, 6.884, -12.494], [7.548, 3.864, -12.456], [3.972, 2.029, -11.883], [0.096, 1.932, -11.328], [3.962, 5.943, -11.293], [7.944, 5.918, -11.132], [2.09, 1.998, -9.9], [2.043, 5.984, -9.755], [5.878, 6.042, -9.611], [6.001, 0.129, -8.538], [5.959, 3.921, -8.545], [2.028, 3.958, -8.471], [2.053, 0.02, -8.491], [7.908, 4.002, -7.103], [7.935, 8.012, -7.092], [4.099, 8.005, -7.057], [4.081, 4.006, -7.052], [4.002, 6.006, -5.652], [4.004, 2.001, -5.648], [0.008, 6.004, -5.683], [-0.002, 2.005, -5.67], [6.004, 2.001, -4.245], [6.004, 6.004, -4.245], [2.001, 2.001, -4.245], [2.001, 6.004, -4.245], [6.004, 4.002, -2.83], [6.004, 8.005, -2.83], [2.001, 4.002, -2.83], [2.001, 8.005, -2.83], [0.0, 0.0, -1.415], [0.0, 4.002, -1.415], [4.002, 0.0, -1.415], [4.002, 4.002, -1.415], [0.0, 2.001, 0.0], [0.0, 6.004, 0.0], [4.002, 2.001, 0.0], [4.002, 6.004, 0.0], [2.001, 6.004, 1.415], [2.001, 2.001, 1.415], [6.004, 6.004, 1.415], [6.004, 2.001, 1.415], [2.001, 8.005, 2.83], [2.001, 4.002, 2.83], [6.004, 8.005, 2.83], [6.004, 4.002, 2.83], [4.002, 4.002, 4.245], [4.002, 0.0, 4.245], [8.005, 4.002, 4.245], [8.005, 0.0, 4.245], [4.003, 6.006, 5.649], [4.0, 2.004, 5.662], [-0.003, 6.005, 5.645], [0.002, 2.003, 5.669], [1.995, 5.925, 7.046], [6.005, 5.918, 7.055], [5.992, 2.082, 7.077], [2.011, 2.111, 7.089], [1.979, 7.989, 8.44], [6.145, 4.014, 8.518], [5.936, 7.975, 8.478], [1.958, 4.052, 8.544], [4.076, 4.097, 9.659], [3.908, 7.954, 9.901], [7.969, 8.284, 9.618], [4.017, 2.063, 11.127], [4.049, 5.974, 11.316], [7.988, 1.931, 11.343], [0.047, 5.918, 12.058], [1.96, 2.497, 12.411], [2.499, 5.165, 13.723], [7.316, 3.451, 13.76], [5.642, 6.635, 13.735], [0.863, 0.283, 13.758], [4.105, 1.872, 13.887], [4.9, 4.266, 14.578], [3.255, 7.518, 14.623], [6.47, 1.032, 14.598], [1.723, 2.704, 14.59], [0.084, 5.878, 14.798], [0.086, 1.879, 16.001], [4.083, 5.883, 16.022], [3.311, 3.495, 16.046], [5.704, 2.662, 16.061], [4.87, 0.265, 16.081], [2.471, 1.101, 16.09], [7.281, 7.504, 16.074], [1.706, 6.694, 16.089], [6.457, 5.064, 16.06], [0.905, 4.249, 16.056], [5.682, 6.672, 17.401], [2.494, 5.079, 17.403], [7.303, 3.473, 17.395], [4.086, 1.888, 17.4], [0.877, 0.293, 17.405], [6.487, 1.082, 18.532], [3.289, 7.483, 18.552], [0.088, 5.882, 18.545], [4.891, 4.282, 18.535], [1.689, 2.678, 18.549], [5.692, 6.686, 19.702], [2.482, 5.083, 19.707], [7.292, 3.487, 19.701], [4.087, 1.886, 19.705], [0.883, 0.281, 19.707], [7.29, 7.49, 21.043], [4.086, 5.888, 21.036], [0.883, 4.284, 21.051], [5.69, 2.686, 21.036], [2.486, 1.085, 21.035], [4.889, 0.284, 21.032], [1.688, 6.686, 21.047], [6.489, 5.089, 21.038], [3.289, 3.487, 21.042], [0.086, 1.886, 21.034], [6.491, 1.086, 22.373], [3.292, 7.492, 22.375], [0.082, 5.891, 22.378], [4.891, 4.289, 22.377], [1.688, 2.677, 22.378], [7.298, 3.49, 23.525], [4.093, 1.883, 23.533], [0.885, 0.282, 23.543], [5.693, 6.689, 23.536], [2.489, 5.086, 23.528], [6.509, 1.099, 24.679], [3.288, 7.481, 24.68], [0.078, 5.89, 24.687], [4.887, 4.303, 24.68], [1.676, 2.672, 24.684]]}}], "notes_on_the_results": {"notes": ["in cell 1 the two interfaces together are rich in the semiconductor's anions, as the search could choose among a face's endings and add atoms; a real contact with fewer to draw on could have another barrier", "the search could add or remove atoms at the chemical potentials given, as if from a reservoir, and the interface energy includes what that gained; had the two crystals been their only source, with pure elements left over, the same cells would give 3.08 J/m², or less if those elements reacted in turn"]}, "run_times": ["structure search with the learned potential PET-MAD (149 atoms): 739 s on 16 vCPUs (AMD EPYC).", "r²SCAN relaxation in our DFT code (149 atoms): 353 s on 16 vCPUs (AMD EPYC).", "r²SCAN single point in our DFT code (149 atoms): 1,629 s on 16 vCPUs (AMD EPYC)."]}